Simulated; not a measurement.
{"material": "amorphous SiO₂/largely crystalline HfO₂ with an oxide layer of 50% Sr and 50% Y", "family": "dipole layers between amorphous silica and largely crystalline hafnia", "design": {"dopant": "Sr", "codopant": "Y", "share": 50}, "added_cations_1e14_per_cm2": {"Sr": 3.63, "Y": 3.63}, "method": "Learned potentials made this structure. NEP89 quenched the two films, and PET-MAD relaxed them, and then, with every mass set to 25 u, melted the middle of the stack at 5000 K, held it at 3200 K for 4.5 ps, cooled it to 1400 K in 9 ps and then to 100 K, and relaxed it. r²SCAN at 500 eV (PAW, Γ point, dipole correction) then relaxed it for up to 12 steps, towards 0.12 eV/Å. Atoms tagged 0 stayed where the potentials put them, and those tagged 2 moved as one body. The undoped stacks' and crystalline oxides' values were calculated beforehand in the DFT code, with the same PAW files. A threshold shift is the vacuum step of a blank, which is the same stack with a layer of HfO₂, less this stack's.", "check_against_measurements": "This method missed its check: for six elements, differences between mean shifts were 0.32 V off, where 0.25 was allowed and predicting no change gives 0.44. That supports a large change's direction, and not its size. The other quantities are unchecked. Measured with Sr alone, in other stacks: the most negative of five caps of unknown dose (Kirsch et al., Applied Physics Letters, 2008), whose shifts were 0.25 to 0.6 V in size (Sivasubramani et al., VLSI Symposium 2007). Measured with Y alone, in other stacks: −0.14 V for 0.1 nm of its oxide, and −0.22 V for 0.7 nm (Zheng et al., IEEE Transactions on Electron Devices, 2022).", "limits": "There is no silicon channel, gate metal or fixed charge, and the layer was put at the interface by hand. The potentials have no explicit long-range electrostatics. PET-MAD's energies favour large dipoles more than r²SCAN's do, so it probably exaggerates differences between layers. The slab's free faces can set its gap. The melt's height is fixed by an assumed volume for each oxide, which the added thickness mostly repeats.", "note": "This is one small glass. Its step scatters from glass to glass by 0.6 to 1.2 V, depending on the layer, so only the mean of many is a prediction. A state's shares are as the DFT code divides it among the atoms, and another division would give other shares.", "zero_of_the_shifts": "The blank only adds HfO₂ to HfO₂, which should shift nothing, yet its vacuum step lies 0.26 ± 0.05 V from that of the stack with no layer, for an unknown cause. So the zero of these shifts is unsure by about that much, and those from the blank were mostly more negative than the measured ones.", "threshold_shift_of_all_cells_V": {"mean": -0.611, "standard_error": 0.078, "cells": 128, "mean_from_the_stack_with_no_layer": -0.346}, "r2SCAN": {"vacuum_step_hafnia_less_silica_eV": -1.211, "slab_gap_eV": 3.684, "highest_filled_state_shares": {"O": 0.94, "Si": 0.04, "Hf": 0.0, "Sr": 0.02, "Y": 0.0}, "lowest_empty_state_shares": {"O": 0.44, "Si": 0.0, "Hf": 0.38, "Sr": 0.0, "Y": 0.17}, "threshold_shift_V": -0.084, "largest_force_left_eV_per_angstrom": 0.085, "dopants": {"Sr": {"effective_coordination_number": 6.15, "oxygen_bond_angstrom": 2.602, "share_of_its_oxygens_on_Si": 0.54, "share_of_its_oxygens_on_Hf": 0.54}, "Y": {"effective_coordination_number": 4.96, "oxygen_bond_angstrom": 2.244, "share_of_its_oxygens_on_Si": 0.5, "share_of_its_oxygens_on_Hf": 0.67}}, "Si_O_Si_bridges": 41, "oxygens_on_one_Si": 14, "O_O_bonds": 0}, "structure_from_the_learned_potentials": {"cell_angstrom": [10.5, 10.5, 29.0], "elements": "O O Si O O O O Si O O O Si O O O Si O Si Si O O O O O O O Si O Si Si O O O Si O O Si O Si O Si O O O O Si O O Si O Si O O O O Si O O Si O O Si Si O O Si Si O Si Si O O O O Hf O O O O O O O O O Hf Hf O Hf Hf O O Hf O Hf O O O Hf O Hf Hf O O O O O O Hf Hf O O O Hf Hf O O Hf O Hf O O Hf O O O Hf O O O O Hf Hf O Hf O O O Hf O O O O Hf Hf Sr O O Y O O Sr O O Y Sr Sr Y O O O O Y", "tags": "100010011000011001001011001001101010111110011001111100111000010011110011221211122212221211122112112121212221221112121211222212211112221121112121111111111111111111", "positions_angstrom": [[6.525, 9.108, 9.828], [10.329, 9.98, 5.406], [3.38, 1.358, 6.109], [6.757, 5.049, 8.302], [0.811, 9.221, 9.769], [6.169, 8.656, 5.605], [4.841, 9.188, 7.788], [4.355, 9.31, 11.991], [8.89, 0.959, 13.053], [3.032, 5.545, 5.18], [8.821, 7.913, 5.481], [7.364, 7.682, 6.149], [7.902, 3.769, 6.334], [8.752, 9.812, 8.907], [5.828, 9.068, 12.633], [0.332, 0.782, 6.224], [10.494, 8.426, 7.514], [4.302, 2.078, 9.042], [10.331, 9.633, 8.603], [9.469, 2.91, 8.33], [0.166, 6.574, 11.201], [4.723, 3.605, 8.93], [4.531, 6.216, 9.472], [5.462, 0.929, 9.199], [10.488, 4.592, 6.625], [1.016, 7.548, 5.215], [0.466, 5.026, 10.71], [3.54, 8.05, 5.843], [9.413, 3.357, 6.769], [6.864, 3.322, 11.55], [5.579, 2.283, 12.014], [0.295, 0.471, 7.827], [1.714, 4.536, 11.609], [10.304, 8.426, 5.884], [5.004, 7.177, 15.151], [1.853, 0.997, 5.788], [10.116, 0.316, 12.099], [8.613, 7.087, 12.839], [3.962, 1.898, 11.926], [0.49, 3.295, 13.596], [9.28, 2.592, 9.972], [9.912, 2.078, 5.902], [6.963, 6.157, 5.845], [6.195, 4.63, 10.888], [1.019, 5.037, 9.174], [3.625, 4.202, 5.946], [1.872, 6.428, 7.346], [3.304, 8.185, 12.406], [7.843, 8.507, 9.151], [4.132, 9.444, 10.359], [5.508, 4.99, 9.405], [7.701, 2.502, 10.404], [3.558, 1.579, 7.716], [3.666, 2.724, 5.257], [4.025, 0.367, 12.549], [5.245, 9.825, 9.22], [9.751, 3.984, 10.722], [4.324, 0.111, 5.642], [2.386, 6.914, 5.862], [5.187, 4.408, 6.314], [7.48, 7.823, 7.748], [9.385, 7.637, 11.544], [4.714, 9.126, 6.186], [2.556, 3.998, 7.17], [9.625, 9.236, 11.836], [1.888, 3.935, 13.131], [3.712, 1.901, 18.219], [3.417, 1.958, 10.422], [6.7, 4.818, 6.691], [1.29, 4.928, 7.582], [2.491, 5.084, 14.064], [10.048, 1.323, 10.714], [6.345, 5.705, 23.755], [1.095, 8.459, 21.995], [1.01, 5.112, 19.484], [1.087, 5.732, 21.803], [2.388, 1.781, 19.091], [7.344, 1.76, 17.905], [7.431, 1.817, 15.196], [4.599, 8.461, 21.983], [4.598, 0.486, 21.798], [6.346, 0.455, 23.751], [4.725, 0.587, 18.571], [2.843, 5.707, 23.749], [9.848, 9.579, 22.292], [8.093, 1.742, 23.388], [2.856, 4.567, 20.091], [8.094, 6.991, 23.385], [0.968, 0.424, 19.564], [3.806, 8.044, 17.916], [7.668, 3.478, 12.927], [4.595, 1.744, 23.382], [4.594, 3.21, 21.992], [4.598, 9.254, 19.328], [6.444, 4.146, 20.219], [9.845, 8.144, 23.82], [6.258, 8.981, 17.712], [8.254, 9.007, 19.034], [6.343, 8.146, 23.807], [4.721, 4.995, 19.461], [4.595, 6.996, 23.376], [9.997, 1.807, 15.944], [6.343, 2.896, 23.816], [8.686, 9.904, 17.416], [1.091, 3.207, 21.992], [9.842, 5.702, 23.755], [8.101, 8.456, 21.995], [5.593, 7.116, 17.077], [9.84, 4.326, 22.285], [9.842, 2.894, 23.813], [6.508, 9.759, 20.122], [9.701, 4.662, 20.228], [7.914, 5.562, 19.684], [2.842, 4.327, 22.285], [9.816, 9.64, 20.119], [2.848, 8.146, 23.806], [9.219, 5.893, 16.767], [9.848, 0.454, 23.764], [9.358, 2.775, 17.544], [0.082, 7.299, 16.399], [2.842, 2.895, 23.812], [2.848, 9.578, 22.281], [8.1, 0.48, 21.807], [4.596, 5.731, 21.8], [4.729, 5.329, 17.501], [1.093, 1.742, 23.384], [2.849, 0.454, 23.749], [10.13, 1.81, 19.038], [8.775, 7.085, 18.685], [1.115, 9.912, 17.838], [6.914, 0.129, 16.475], [6.345, 4.327, 22.286], [8.091, 3.203, 21.992], [1.092, 6.993, 23.384], [8.017, 4.488, 18.005], [6.081, 6.636, 19.296], [8.092, 5.73, 21.803], [9.157, 2.775, 14.266], [8.959, 4.312, 15.571], [2.827, 9.635, 20.13], [1.09, 0.484, 21.803], [2.23, 8.69, 15.49], [6.352, 9.579, 22.281], [1.706, 8.139, 17.38], [10.117, 9.824, 15.287], [0.141, 4.481, 17.747], [7.669, 9.537, 14.876], [6.981, 7.66, 14.066], [3.068, 2.722, 12.994], [0.866, 0.26, 13.102], [2.869, 0.635, 14.873], [3.644, 2.158, 16.66], [5.332, 0.297, 15.274], [3.039, 7.133, 14.251], [2.469, 7.522, 9.825], [5.867, 3.416, 16.358], [6.396, 1.708, 19.818], [8.509, 7.467, 10.176], [1.381, 6.858, 18.891], [4.789, 2.997, 18.857], [7.422, 6.717, 16.174], [6.667, 0.594, 13.475]]}, "structure_after_r2SCAN": {"cell_angstrom": [10.5, 10.5, 29.0], "elements": "O O Si O O O O Si O O O Si O O O Si O Si Si O O O O O O O Si O Si Si O O O Si O O Si O Si O Si O O O O Si O O Si O Si O O O O Si O O Si O O Si Si O O Si Si O Si Si O O O O Hf O O O O O O O O O Hf Hf O Hf Hf O O Hf O Hf O O O Hf O Hf Hf O O O O O O Hf Hf O O O Hf Hf O O Hf O Hf O O Hf O O O Hf O O O O Hf Hf O Hf O O O Hf O O O O Hf Hf Sr O O Y O O Sr O O Y Sr Sr Y O O O O Y", "tags": "100010011000011001001011001001101010111110011001111100111000010011110011221211122212221211122112112121212221221112121211222212211112221121112121111111111111111111", "positions_angstrom": [[6.499, 9.139, 9.824], [10.329, 9.98, 5.406], [3.38, 1.358, 6.109], [6.757, 5.049, 8.302], [0.785, 9.236, 9.787], [6.169, 8.656, 5.605], [4.841, 9.188, 7.788], [4.123, 9.294, 11.852], [8.643, 0.883, 12.845], [3.032, 5.545, 5.18], [8.821, 7.913, 5.481], [7.364, 7.682, 6.149], [7.902, 3.769, 6.334], [8.748, 9.792, 8.903], [5.582, 9.01, 12.471], [0.332, 0.782, 6.224], [10.494, 8.426, 7.514], [4.264, 2.094, 9.038], [10.331, 9.633, 8.603], [9.469, 2.91, 8.33], [0.079, 6.549, 11.196], [4.723, 3.605, 8.93], [4.478, 6.239, 9.359], [5.415, 0.943, 9.255], [10.488, 4.592, 6.625], [1.016, 7.548, 5.215], [0.399, 5.012, 10.69], [3.54, 8.05, 5.843], [9.413, 3.357, 6.769], [6.726, 3.342, 11.448], [5.415, 2.318, 11.894], [0.295, 0.471, 7.827], [1.651, 4.545, 11.597], [10.304, 8.426, 5.884], [4.648, 7.139, 14.817], [1.853, 0.997, 5.788], [9.927, 0.27, 11.967], [8.494, 7.049, 12.804], [3.808, 1.906, 11.834], [0.324, 3.188, 13.439], [9.188, 2.603, 9.935], [9.912, 2.078, 5.902], [6.963, 6.157, 5.845], [6.098, 4.7, 10.854], [0.984, 5.045, 9.165], [3.625, 4.202, 5.946], [1.872, 6.428, 7.346], [3.026, 8.204, 12.217], [7.809, 8.51, 9.146], [4.017, 9.426, 10.226], [5.466, 5.025, 9.35], [7.592, 2.555, 10.302], [3.558, 1.579, 7.716], [3.666, 2.724, 5.257], [3.855, 0.359, 12.387], [5.211, 9.836, 9.206], [9.69, 3.967, 10.706], [4.324, 0.111, 5.642], [2.386, 6.914, 5.862], [5.187, 4.408, 6.314], [7.48, 7.823, 7.748], [9.274, 7.578, 11.512], [4.714, 9.126, 6.186], [2.556, 3.998, 7.17], [9.486, 9.179, 11.751], [1.731, 3.859, 13.097], [3.174, 1.758, 17.93], [3.267, 2.002, 10.335], [6.7, 4.818, 6.691], [1.29, 4.928, 7.582], [2.283, 4.956, 14.111], [9.914, 1.294, 10.617], [5.835, 5.556, 23.382], [0.585, 8.31, 21.621], [0.526, 5.025, 19.19], [0.577, 5.583, 21.43], [1.887, 1.649, 18.854], [6.876, 1.616, 17.669], [7.198, 1.736, 14.998], [4.089, 8.312, 21.61], [4.087, 0.337, 21.425], [5.835, 0.306, 23.377], [4.19, 0.44, 18.235], [2.332, 5.558, 23.376], [9.338, 9.43, 21.919], [7.583, 1.593, 23.014], [2.373, 4.445, 19.72], [7.584, 6.842, 23.012], [0.458, 0.287, 19.218], [3.374, 7.861, 17.57], [7.505, 3.484, 12.818], [4.085, 1.595, 23.008], [4.084, 3.061, 21.619], [4.115, 9.091, 18.978], [5.943, 4.004, 19.843], [9.335, 7.995, 23.446], [5.814, 8.859, 17.376], [7.762, 8.847, 18.735], [5.833, 7.998, 23.433], [4.233, 4.856, 19.067], [4.085, 6.847, 23.003], [9.709, 1.708, 15.751], [5.833, 2.747, 23.443], [8.273, 9.774, 17.168], [0.581, 3.058, 21.618], [9.332, 5.553, 23.382], [7.591, 8.307, 21.621], [5.192, 6.97, 16.736], [9.33, 4.177, 21.912], [9.331, 2.745, 23.439], [5.998, 9.612, 19.776], [9.193, 4.502, 19.868], [7.425, 5.398, 19.31], [2.331, 4.178, 21.912], [9.334, 9.483, 19.782], [2.338, 7.997, 23.433], [8.838, 5.792, 16.46], [9.338, 0.305, 23.391], [8.902, 2.674, 17.27], [-0.32, 7.213, 16.093], [2.332, 2.746, 23.439], [2.338, 9.43, 21.908], [7.59, 0.331, 21.434], [4.086, 5.582, 21.426], [4.323, 5.173, 17.109], [0.583, 1.594, 23.011], [2.339, 0.306, 23.375], [9.643, 1.7, 18.767], [8.318, 6.946, 18.384], [0.653, 9.809, 17.472], [6.538, 0.049, 16.248], [5.835, 4.179, 21.913], [7.581, 3.054, 21.619], [0.582, 6.844, 23.01], [7.561, 4.363, 17.628], [5.596, 6.505, 18.945], [7.582, 5.582, 21.43], [8.971, 2.675, 14.074], [8.706, 4.243, 15.262], [2.328, 9.456, 19.757], [0.58, 0.335, 21.43], [1.848, 8.576, 15.217], [5.841, 9.43, 21.908], [1.284, 8.028, 17.096], [9.74, 9.699, 15.08], [-0.304, 4.388, 17.463], [7.282, 9.452, 14.65], [6.687, 7.554, 13.82], [2.934, 2.683, 12.944], [0.643, 0.255, 12.999], [2.484, 0.493, 14.626], [3.022, 2.04, 16.383], [4.997, 0.444, 15.04], [2.666, 7.053, 13.991], [2.393, 7.503, 9.716], [5.231, 3.147, 15.931], [5.856, 1.572, 19.522], [8.424, 7.406, 10.134], [0.908, 6.772, 18.612], [4.273, 2.854, 18.509], [7.031, 6.602, 15.867], [6.432, 0.532, 13.277]]}, "run_times": ["melt and quench of 2 cells with the learned potential PET-MAD, 64 runs (162 atoms): 1,998 to 7,492 s each on 4 vCPUs (AMD EPYC, Intel Xeon).", "r²SCAN relaxation, 128 runs (162 atoms): 122 to 1,138 s each on 16 vCPUs (AMD EPYC, Intel Xeon).", "HSE06 single point, 4 runs (162 atoms): 464 to 1,174 s each on 16 vCPUs (AMD EPYC, Intel Xeon)."]}